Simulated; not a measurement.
{"formula": "CsYbS2", "space_group": "R-3m", "property": "surface energy and work function", "of": {"face": "(1 0 -1 1)", "termination": "half a plane of Cs, with S at 0.78 Å beneath it as cut"}, "method": {"name": "r²SCAN+rVV10 on a slab", "program": "dft", "known_error": "In our r²SCAN tests on four faces of Fe and Ni, work functions were 0.25 to 1.0 eV too low, and Fe's mean surface energy matched measurement; other magnets' are untested."}, "notes": ["The slab was started in the crystal's magnetic order, and no other was tried at the face.", "Its f electrons can settle in other orbitals than the crystal's, which isn't checked directly. In our tests that moved a metal's surface energy by about 0.1 J/m², and made an oxide's far too high.", "The surface stress is rough: in our test on one face of a metal, it went from 0.8 to 1.9 N/m with the mesh and the thickness.", "The moments are sizes, for each element's outermost atoms, however deep those lie. Each is within a sphere whose radius is about 0.4 of its atom's shortest bond, so a change in that bond at the face changes the value by that alone.", "The cut leaves half of one plane on each side, and a face that ends in a whole plane can have very different values.", "The cut breaks 9.3 Cs–S (3.45 Å) and 6.2 Yb–S (2.73 Å) bonds per nm², for the two new faces together.", "The slab is bare and stoichiometric. A learned potential (PET-OMat) chose its cut and starting positions, from which r²SCAN+rVV10 relaxed it. A reconstruction may have been missed, and no other thickness was tried.", "The values leave out spin–orbit coupling.", "The remaining notes are on the crystal's structure and ground state.", "r²SCAN binds trivalent Yb too weakly, by about 0.6 eV for each Yb atom beyond its usual error, and divalent YbCl₂ by 0.4, in our tests against measurement. It also puts Yb's filled 4f levels too high, which narrows the gap of a compound of divalent Yb or closes it.", "r²SCAN+rVV10 can give a metal moments that are too large, or that the real one lacks, and can choose the wrong order."], "caution": "The crystal's structure or ground state is in some doubt; see the notes after the results.", "structure": {"cell": {"a": 4.036, "c": 23.775}, "sites": [["Cs", "3a", 0, 0, 0], ["Yb", "3b", 0, 0, 0.5], ["S", "6c", 0, 0, 0.2262]], "relaxed_in": "r²SCAN+rVV10", "starting_structure": "a calculated one from the Materials Project", "slab": {"atoms": 32, "thickness_A": 13.8, "surface_cell": {"a": 8.07, "b": 8.26, "gamma": 104.1}}}, "values": {"surface_energy_J_per_m2": 0.59, "work_function_eV": 3.82, "tensile_surface_stress_averaged_over_directions_N_per_m": 0.5, "outer_atoms_move_out_from_slab_middle_A": {"Cs": 0.39}, "moment_within_spheres_of_topmost_atoms_μB": {"Yb": 0.74}, "their_moment_within_spheres_in_the_crystal_μB": {"Yb": 0.77}}, "ground_state": {"method": "r²SCAN+rVV10", "program": "dft", "energy_above_hull_meV_per_atom": 0, "magnetic_order": "antiferromagnetic"}, "notes_on_the_results": {"notes": ["The remaining notes are on the crystal's structure and ground state.", "With an open 4f shell on Yb, the crystal may really have a gap: in our tests r²SCAN left none in NaYbS₂, to which HSE06 gave 2.2 eV."]}, "run_times": {"this_property": ["The learned potential PET-OMat, first guess at the structure, which DFT may not use (8 atoms): 8 s on 4 vCPUs (AMD EPYC).", "The learned potential PET-OMat, screening and relaxations of candidate slabs, 3 runs (at most 96 atoms): from 26 s (1 face) to 3.9 min (13 faces) on 16 vCPUs (AMD EPYC), summing to 5.2 min.", "r²SCAN+rVV10 relaxation in a fixed cell, 3 runs (32 atoms, spin-polarised, cell with vacuum): from 98 s (20 k-points, 4 steps) to 3.5 min (25 k-points, 8 steps) on 16 vCPUs, summing to 7.1 min.", "r²SCAN+rVV10 single point, 6 runs (spin-polarised): from 72 s (8 atoms, 924 k-points) to 4.1 min (32 atoms, 49 k-points, cell with vacuum) on 16 vCPUs, summing to 14 min.", "Together these used 7.0 vCPU-hours.", "These runs were for 3 cuts of its faces together."]}}